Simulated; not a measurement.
{"series": "exchange with a surface group, as the site's atoms change (reaction: Si₂H₆(g) + H* → SiH₃* + SiH₄(g); crystal: Si; face: (001)-2×1; cover of the other sites: H)", "what_changes": "the site's atoms", "about": "These values are gathered from the members' own records, and the series may have further members that aren't given here. A pair of members is compared in the methods that have both. The methods disagree on it if two put it in opposite orders, each by more than any stated margin, and it's otherwise too close to tell if one is within that margin. Signs are counted likewise. A percentage is null where the mean size is within the margin. Agreement between methods doesn't show that they're right.", "quantities": [{"quantity": "the barrier from the lowest earlier minimum on the surface to the saddle, in eV", "methods_and_checks": ["Plane-wave PAW DFT on slabs in the DFT code, with no zero-point terms. A learned potential proposed the structures, r²SCAN+rVV10 converged them, and any other method is a single point on those. This sort of step hasn't been checked against measurements. Where 17 of our saddles' energies from the gas were set against experiments, mostly for small molecules on silicon and metals, r²SCAN+rVV10 was off by 0.38 eV on average (70% of their mean size), and too low in 16. On the same structures the error was 0.30 eV (55%) in rev-vdW-DF2, 0.28 eV (51%) in RPBE. RPBE has no dispersion term, so can put a state that dispersion binds, as it does a large adsorbed molecule, far too high. The methods' agreement is therefore also counted without it. A value “on a cluster” is a hybrid's on the slab, corrected to the named method on a cluster that is cut from it, and so isn't independent of that hybrid's."], "members": [{"member": "at a surface Ge atom next to Ge", "r²SCAN+rVV10": 2.22, "CCSD(T) on a cluster": 2.55, "HSE06-D3(BJ)": 2.24, "rev-vdW-DF2": 2.05, "RPBE": 2.11, "ωB97M-V": 2.58}, {"member": "at a surface Ge atom next to Si", "note": "Its own record lists a doubt.", "r²SCAN+rVV10": 1.89, "CCSD(T) on a cluster": 2.09, "HSE06-D3(BJ)": 1.95, "rev-vdW-DF2": 1.77, "RPBE": 1.46, "ωB97M-V": 1.98}, {"member": "at a surface Si atom", "r²SCAN+rVV10": 1.87, "CCSD(T) on a cluster": 2.03, "HSE06-D3(BJ)": 1.88, "rev-vdW-DF2": 1.76, "RPBE": 1.55, "ωB97M-V": 1.92}], "agreement": {"margin": 0.03, "all methods but CCSD(T) on a cluster and RPBE": {"on_each_member's_sign": {"agree": 3, "disagree": 0}, "on_each_pair's_order": {"agree": 2, "disagree": 0, "too_close_to_tell": 1}}, "all methods": {"on_each_member's_sign": {"agree": 3, "disagree": 0}, "on_each_pair's_order": {"agree": 2, "disagree": 1}}, "HSE06-D3(BJ) against r²SCAN+rVV10": {"on_each_member's_sign": {"agree": 3, "disagree": 0}, "on_each_pair's_order": {"agree": 2, "disagree": 0, "too_close_to_tell": 1}, "mean_difference": 0.03, "mean_absolute_difference_as_percent_of_the_mean_size": 1.5, "mean_absolute_difference_in_changes_between_members_as_percent_of_their_mean_size": 14.3}, "rev-vdW-DF2 against r²SCAN+rVV10": {"on_each_member's_sign": {"agree": 3, "disagree": 0}, "on_each_pair's_order": {"agree": 2, "disagree": 0, "too_close_to_tell": 1}, "mean_difference": -0.133, "mean_absolute_difference_as_percent_of_the_mean_size": 6.7, "mean_absolute_difference_in_changes_between_members_as_percent_of_their_mean_size": 17.1}, "ωB97M-V against r²SCAN+rVV10": {"on_each_member's_sign": {"agree": 3, "disagree": 0}, "on_each_pair's_order": {"agree": 2, "disagree": 0, "too_close_to_tell": 1}, "mean_difference": 0.167, "mean_absolute_difference_as_percent_of_the_mean_size": 8.4, "mean_absolute_difference_in_changes_between_members_as_percent_of_their_mean_size": 88.6}, "CCSD(T) on a cluster against r²SCAN+rVV10": {"on_each_member's_sign": {"agree": 3, "disagree": 0}, "on_each_pair's_order": {"agree": 2, "disagree": 0, "too_close_to_tell": 1}, "mean_difference": 0.23, "mean_absolute_difference_as_percent_of_the_mean_size": 11.5, "mean_absolute_difference_in_changes_between_members_as_percent_of_their_mean_size": 48.6}, "RPBE against r²SCAN+rVV10": {"on_each_member's_sign": {"agree": 3, "disagree": 0}, "on_each_pair's_order": {"agree": 2, "disagree": 0, "too_close_to_tell": 1}, "mean_difference": -0.287, "mean_absolute_difference_as_percent_of_the_mean_size": 14.4, "mean_absolute_difference_in_changes_between_members_as_percent_of_their_mean_size": 91.4}}}, {"quantity": "the largest rise on the whole way from the reactants to the products, any desorption included, in eV", "methods_and_checks": ["Plane-wave PAW DFT on slabs in the DFT code, with no zero-point terms. A learned potential proposed the structures, r²SCAN+rVV10 converged them, and any other method is a single point on those. This sort of step hasn't been checked against measurements. Where 17 of our saddles' energies from the gas were set against experiments, mostly for small molecules on silicon and metals, r²SCAN+rVV10 was off by 0.38 eV on average (70% of their mean size), and too low in 16. On the same structures the error was 0.30 eV (55%) in rev-vdW-DF2, 0.28 eV (51%) in RPBE. RPBE has no dispersion term, so can put a state that dispersion binds, as it does a large adsorbed molecule, far too high. The methods' agreement is therefore also counted without it. A value “on a cluster” is a hybrid's on the slab, corrected to the named method on a cluster that is cut from it, and so isn't independent of that hybrid's."], "members": [{"member": "at a surface Ge atom next to Ge", "r²SCAN+rVV10": 2.22, "CCSD(T) on a cluster": 2.55, "HSE06-D3(BJ)": 2.24, "rev-vdW-DF2": 2.05, "RPBE": 2.5, "ωB97M-V": 2.58}, {"member": "at a surface Ge atom next to Si", "note": "Its own record lists a doubt.", "r²SCAN+rVV10": 1.89, "CCSD(T) on a cluster": 2.09, "HSE06-D3(BJ)": 1.95, "rev-vdW-DF2": 1.77, "RPBE": 1.85, "ωB97M-V": 1.98}, {"member": "at a surface Si atom", "r²SCAN+rVV10": 1.87, "CCSD(T) on a cluster": 2.03, "HSE06-D3(BJ)": 1.88, "rev-vdW-DF2": 1.76, "RPBE": 1.94, "ωB97M-V": 1.92}], "agreement": {"margin": 0.03, "all methods but CCSD(T) on a cluster and RPBE": {"on_each_member's_sign": {"agree": 3, "disagree": 0}, "on_each_pair's_order": {"agree": 2, "disagree": 0, "too_close_to_tell": 1}}, "all methods": {"on_each_member's_sign": {"agree": 3, "disagree": 0}, "on_each_pair's_order": {"agree": 2, "disagree": 1}}, "HSE06-D3(BJ) against r²SCAN+rVV10": {"on_each_member's_sign": {"agree": 3, "disagree": 0}, "on_each_pair's_order": {"agree": 2, "disagree": 0, "too_close_to_tell": 1}, "mean_difference": 0.03, "mean_absolute_difference_as_percent_of_the_mean_size": 1.5, "mean_absolute_difference_in_changes_between_members_as_percent_of_their_mean_size": 14.3}, "rev-vdW-DF2 against r²SCAN+rVV10": {"on_each_member's_sign": {"agree": 3, "disagree": 0}, "on_each_pair's_order": {"agree": 2, "disagree": 0, "too_close_to_tell": 1}, "mean_difference": -0.133, "mean_absolute_difference_as_percent_of_the_mean_size": 6.7, "mean_absolute_difference_in_changes_between_members_as_percent_of_their_mean_size": 17.1}, "ωB97M-V against r²SCAN+rVV10": {"on_each_member's_sign": {"agree": 3, "disagree": 0}, "on_each_pair's_order": {"agree": 2, "disagree": 0, "too_close_to_tell": 1}, "mean_difference": 0.167, "mean_absolute_difference_as_percent_of_the_mean_size": 8.4, "mean_absolute_difference_in_changes_between_members_as_percent_of_their_mean_size": 88.6}, "CCSD(T) on a cluster against r²SCAN+rVV10": {"on_each_member's_sign": {"agree": 3, "disagree": 0}, "on_each_pair's_order": {"agree": 2, "disagree": 0, "too_close_to_tell": 1}, "mean_difference": 0.23, "mean_absolute_difference_as_percent_of_the_mean_size": 11.5, "mean_absolute_difference_in_changes_between_members_as_percent_of_their_mean_size": 48.6}, "RPBE against r²SCAN+rVV10": {"on_each_member's_sign": {"agree": 3, "disagree": 0}, "on_each_pair's_order": {"agree": 2, "disagree": 0, "too_close_to_tell": 1}, "mean_difference": 0.103, "mean_absolute_difference_as_percent_of_the_mean_size": 6.5, "mean_absolute_difference_in_changes_between_members_as_percent_of_their_mean_size": 91.4}}}, {"quantity": "the saddle's energy from the gas, in eV", "methods_and_checks": ["Plane-wave PAW DFT on slabs in the DFT code, with no zero-point terms. A learned potential proposed the structures, r²SCAN+rVV10 converged them, and any other method is a single point on those. This sort of step hasn't been checked against measurements. Where 17 of our saddles' energies from the gas were set against experiments, mostly for small molecules on silicon and metals, r²SCAN+rVV10 was off by 0.38 eV on average (70% of their mean size), and too low in 16. On the same structures the error was 0.30 eV (55%) in rev-vdW-DF2, 0.28 eV (51%) in RPBE. RPBE has no dispersion term, so can put a state that dispersion binds, as it does a large adsorbed molecule, far too high. The methods' agreement is therefore also counted without it. A value “on a cluster” is a hybrid's on the slab, corrected to the named method on a cluster that is cut from it, and so isn't independent of that hybrid's."], "members": [{"member": "at a surface Ge atom next to Ge", "r²SCAN+rVV10": 1.89, "CCSD(T) on a cluster": 2.08, "HSE06-D3(BJ)": 1.72, "rev-vdW-DF2": 1.72, "RPBE": 2.5, "ωB97M-V": 2.09}, {"member": "at a surface Ge atom next to Si", "note": "Its own record lists a doubt.", "r²SCAN+rVV10": 1.55, "CCSD(T) on a cluster": 1.6, "HSE06-D3(BJ)": 1.42, "rev-vdW-DF2": 1.41, "RPBE": 1.85, "ωB97M-V": 1.48}, {"member": "at a surface Si atom", "r²SCAN+rVV10": 1.53, "CCSD(T) on a cluster": 1.55, "HSE06-D3(BJ)": 1.35, "rev-vdW-DF2": 1.41, "RPBE": 1.94, "ωB97M-V": 1.43}], "agreement": {"margin": 0.03, "all methods but CCSD(T) on a cluster and RPBE": {"on_each_member's_sign": {"agree": 3, "disagree": 0}, "on_each_pair's_order": {"agree": 2, "disagree": 0, "too_close_to_tell": 1}}, "all methods": {"on_each_member's_sign": {"agree": 3, "disagree": 0}, "on_each_pair's_order": {"agree": 2, "disagree": 1}}, "HSE06-D3(BJ) against r²SCAN+rVV10": {"on_each_member's_sign": {"agree": 3, "disagree": 0}, "on_each_pair's_order": {"agree": 2, "disagree": 0, "too_close_to_tell": 1}, "mean_difference": -0.16, "mean_absolute_difference_as_percent_of_the_mean_size": 9.7, "mean_absolute_difference_in_changes_between_members_as_percent_of_their_mean_size": 13.9}, "rev-vdW-DF2 against r²SCAN+rVV10": {"on_each_member's_sign": {"agree": 3, "disagree": 0}, "on_each_pair's_order": {"agree": 2, "disagree": 0, "too_close_to_tell": 1}, "mean_difference": -0.143, "mean_absolute_difference_as_percent_of_the_mean_size": 8.7, "mean_absolute_difference_in_changes_between_members_as_percent_of_their_mean_size": 13.9}, "ωB97M-V against r²SCAN+rVV10": {"on_each_member's_sign": {"agree": 3, "disagree": 0}, "on_each_pair's_order": {"agree": 2, "disagree": 0, "too_close_to_tell": 1}, "mean_difference": 0.01, "mean_absolute_difference_as_percent_of_the_mean_size": 7.4, "mean_absolute_difference_in_changes_between_members_as_percent_of_their_mean_size": 83.3}, "CCSD(T) on a cluster against r²SCAN+rVV10": {"on_each_member's_sign": {"agree": 3, "disagree": 0}, "on_each_pair's_order": {"agree": 2, "disagree": 0, "too_close_to_tell": 1}, "mean_difference": 0.0867, "mean_absolute_difference_as_percent_of_the_mean_size": 5.2, "mean_absolute_difference_in_changes_between_members_as_percent_of_their_mean_size": 47.2}, "RPBE against r²SCAN+rVV10": {"on_each_member's_sign": {"agree": 3, "disagree": 0}, "on_each_pair's_order": {"agree": 2, "disagree": 0, "too_close_to_tell": 1}, "mean_difference": 0.44, "mean_absolute_difference_as_percent_of_the_mean_size": 26.6, "mean_absolute_difference_in_changes_between_members_as_percent_of_their_mean_size": 86.1}}}, {"quantity": "the adsorption energy, in eV", "methods_and_checks": ["Plane-wave PAW DFT on slabs in the DFT code, with no zero-point terms. A learned potential proposed the structures, r²SCAN+rVV10 converged them, and any other method is a single point on those. This sort of step hasn't been checked against measurements. Where 17 of our saddles' energies from the gas were set against experiments, mostly for small molecules on silicon and metals, r²SCAN+rVV10 was off by 0.38 eV on average (70% of their mean size), and too low in 16. On the same structures the error was 0.30 eV (55%) in rev-vdW-DF2, 0.28 eV (51%) in RPBE. RPBE has no dispersion term, so can put a state that dispersion binds, as it does a large adsorbed molecule, far too high. The methods' agreement is therefore also counted without it. A value “on a cluster” is a hybrid's on the slab, corrected to the named method on a cluster that is cut from it, and so isn't independent of that hybrid's."], "members": [{"member": "at a surface Ge atom next to Ge", "r²SCAN+rVV10": -0.33, "CCSD(T) on a cluster": -0.47, "HSE06-D3(BJ)": -0.52, "rev-vdW-DF2": -0.34, "RPBE": 0.4, "ωB97M-V": -0.48}, {"member": "at a surface Ge atom next to Si", "note": "Its own record lists a doubt.", "r²SCAN+rVV10": -0.34, "CCSD(T) on a cluster": -0.49, "HSE06-D3(BJ)": -0.53, "rev-vdW-DF2": -0.35, "RPBE": 0.39, "ωB97M-V": -0.49}, {"member": "at a surface Si atom", "r²SCAN+rVV10": -0.34, "CCSD(T) on a cluster": -0.47, "HSE06-D3(BJ)": -0.53, "rev-vdW-DF2": -0.35, "RPBE": 0.39, "ωB97M-V": -0.49}], "agreement": {"margin": 0.03, "all methods but CCSD(T) on a cluster and RPBE": {"on_each_member's_sign": {"agree": 3, "disagree": 0}, "on_each_pair's_order": {"agree": 0, "disagree": 0, "too_close_to_tell": 3}}, "all methods": {"on_each_member's_sign": {"agree": 0, "disagree": 3}, "on_each_pair's_order": {"agree": 0, "disagree": 0, "too_close_to_tell": 3}}, "HSE06-D3(BJ) against r²SCAN+rVV10": {"on_each_member's_sign": {"agree": 3, "disagree": 0}, "on_each_pair's_order": {"agree": 0, "disagree": 0, "too_close_to_tell": 3}, "mean_difference": -0.19, "mean_absolute_difference_as_percent_of_the_mean_size": 56.4, "mean_absolute_difference_in_changes_between_members_as_percent_of_their_mean_size": null}, "rev-vdW-DF2 against r²SCAN+rVV10": {"on_each_member's_sign": {"agree": 3, "disagree": 0}, "on_each_pair's_order": {"agree": 0, "disagree": 0, "too_close_to_tell": 3}, "mean_difference": -0.01, "mean_absolute_difference_as_percent_of_the_mean_size": 3.0, "mean_absolute_difference_in_changes_between_members_as_percent_of_their_mean_size": null}, "ωB97M-V against r²SCAN+rVV10": {"on_each_member's_sign": {"agree": 3, "disagree": 0}, "on_each_pair's_order": {"agree": 0, "disagree": 0, "too_close_to_tell": 3}, "mean_difference": -0.15, "mean_absolute_difference_as_percent_of_the_mean_size": 44.6, "mean_absolute_difference_in_changes_between_members_as_percent_of_their_mean_size": null}, "CCSD(T) on a cluster against r²SCAN+rVV10": {"on_each_member's_sign": {"agree": 3, "disagree": 0}, "on_each_pair's_order": {"agree": 0, "disagree": 0, "too_close_to_tell": 3}, "mean_difference": -0.14, "mean_absolute_difference_as_percent_of_the_mean_size": 41.6, "mean_absolute_difference_in_changes_between_members_as_percent_of_their_mean_size": null}, "RPBE against r²SCAN+rVV10": {"on_each_member's_sign": {"agree": 0, "disagree": 3}, "on_each_pair's_order": {"agree": 0, "disagree": 0, "too_close_to_tell": 3}, "mean_difference": 0.73, "mean_absolute_difference_as_percent_of_the_mean_size": 216.8, "mean_absolute_difference_in_changes_between_members_as_percent_of_their_mean_size": null}}}, {"quantity": "the reaction energy, in eV", "methods_and_checks": ["Plane-wave PAW DFT on slabs in the DFT code, with no zero-point terms. A learned potential proposed the structures, r²SCAN+rVV10 converged them, and any other method is a single point on those. This sort of step hasn't been checked against measurements. Where 17 of our saddles' energies from the gas were set against experiments, mostly for small molecules on silicon and metals, r²SCAN+rVV10 was off by 0.38 eV on average (70% of their mean size), and too low in 16. On the same structures the error was 0.30 eV (55%) in rev-vdW-DF2, 0.28 eV (51%) in RPBE. RPBE has no dispersion term, so can put a state that dispersion binds, as it does a large adsorbed molecule, far too high. The methods' agreement is therefore also counted without it. A value “on a cluster” is a hybrid's on the slab, corrected to the named method on a cluster that is cut from it, and so isn't independent of that hybrid's."], "members": [{"member": "at a surface Ge atom next to Ge", "r²SCAN+rVV10": -0.41, "CCSD(T) on a cluster": -0.49, "HSE06-D3(BJ)": -0.5, "rev-vdW-DF2": -0.44, "RPBE": -0.22, "ωB97M-V": -0.48}, {"member": "at a surface Ge atom next to Si", "note": "Its own record lists a doubt.", "r²SCAN+rVV10": -0.41, "CCSD(T) on a cluster": -0.48, "HSE06-D3(BJ)": -0.5, "rev-vdW-DF2": -0.44, "RPBE": -0.22, "ωB97M-V": -0.48}, {"member": "at a surface Si atom", "r²SCAN+rVV10": -0.29, "CCSD(T) on a cluster": -0.34, "HSE06-D3(BJ)": -0.39, "rev-vdW-DF2": -0.32, "RPBE": -0.11, "ωB97M-V": -0.33}], "agreement": {"margin": 0.03, "all methods but CCSD(T) on a cluster and RPBE": {"on_each_member's_sign": {"agree": 3, "disagree": 0}, "on_each_pair's_order": {"agree": 2, "disagree": 0, "too_close_to_tell": 1}}, "all methods": {"on_each_member's_sign": {"agree": 3, "disagree": 0}, "on_each_pair's_order": {"agree": 2, "disagree": 0, "too_close_to_tell": 1}}, "HSE06-D3(BJ) against r²SCAN+rVV10": {"on_each_member's_sign": {"agree": 3, "disagree": 0}, "on_each_pair's_order": {"agree": 2, "disagree": 0, "too_close_to_tell": 1}, "mean_difference": -0.0933, "mean_absolute_difference_as_percent_of_the_mean_size": 25.2, "mean_absolute_difference_in_changes_between_members_as_percent_of_their_mean_size": 8.3}, "rev-vdW-DF2 against r²SCAN+rVV10": {"on_each_member's_sign": {"agree": 3, "disagree": 0}, "on_each_pair's_order": {"agree": 2, "disagree": 0, "too_close_to_tell": 1}, "mean_difference": -0.03, "mean_absolute_difference_as_percent_of_the_mean_size": 8.1, "mean_absolute_difference_in_changes_between_members_as_percent_of_their_mean_size": 0.0}, "ωB97M-V against r²SCAN+rVV10": {"on_each_member's_sign": {"agree": 3, "disagree": 0}, "on_each_pair's_order": {"agree": 2, "disagree": 0, "too_close_to_tell": 1}, "mean_difference": -0.06, "mean_absolute_difference_as_percent_of_the_mean_size": 16.2, "mean_absolute_difference_in_changes_between_members_as_percent_of_their_mean_size": 25.0}, "CCSD(T) on a cluster against r²SCAN+rVV10": {"on_each_member's_sign": {"agree": 3, "disagree": 0}, "on_each_pair's_order": {"agree": 2, "disagree": 0, "too_close_to_tell": 1}, "mean_difference": -0.0667, "mean_absolute_difference_as_percent_of_the_mean_size": 18.0, "mean_absolute_difference_in_changes_between_members_as_percent_of_their_mean_size": 25.0}, "RPBE against r²SCAN+rVV10": {"on_each_member's_sign": {"agree": 3, "disagree": 0}, "on_each_pair's_order": {"agree": 2, "disagree": 0, "too_close_to_tell": 1}, "mean_difference": 0.187, "mean_absolute_difference_as_percent_of_the_mean_size": 50.5, "mean_absolute_difference_in_changes_between_members_as_percent_of_their_mean_size": 8.3}}}]}